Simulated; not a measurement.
{"formula": "NiPdZn2", "space_group": "P4/mmm", "property": "relaxed structure and formation energy", "method": {"name": "r²SCAN", "program": "dft", "known_error": "On alloys and other crystals with few anions or none in our tests, it missed measured formation enthalpies by 0.05 eV per atom and volumes by 1.5% on average. Its competing phases and elements may have used any of our builds. Put on one zero, their energies agreed within 0.13 meV per atom in nine of ten, but about one magnetic run in fifty ended in another state."}, "notes": ["A learned potential took the relaxation's first steps, and DFT finished it. No distortion of lower symmetry was looked for, except any that an order of spins or orbitals brings, so the crystal may be unstable against one.", "The hull is built from a list of measured and predicted phases of these elements, in the same method. Most of those were relaxed by a learned potential and then loosely by DFT, which in a few left the potential's cell as it was.", "In our tests the cohesive energies of 22 transition metals missed by 0.4 eV per atom on average, and a compound carries its elements' errors in proportion.", "The states at the Fermi level are averaged over about 0.1 eV.", "The formation energy is relative to ferromagnetic fcc Ni, fcc Pd (ferromagnetic in r²SCAN, unlike the real metal; the moments lower that metal by about 10 meV per Pd atom) and hcp Zn."], "values": {"formation_energy_eV_per_atom": -0.388, "energy_above_hull_meV_per_atom": 37, "cohesive_energy_eV_per_atom": 3.31, "band_gap_eV": 0.0, "states_at_fermi_level_per_eV_per_atom": 0.27, "unenhanced_sommerfeld_coefficient_mJ_per_K2_per_mol_of_atoms": 0.63, "density_g_per_cm3": 9.57, "volume_Å3_per_atom": 12.83, "magnetic_order": "none", "dimensions_of_bonding": 3, "is_polar": false, "nearest_neighbours_Å": {"Ni–Zn": 2.57, "Pd–Zn": 2.57}, "neighbours": {"Ni": "8 Zn at 2.57 Å and 4 Pd at 2.78 Å [cuboctahedron]", "Pd": "8 Zn at 2.57 Å and 4 Ni at 2.78 Å [cuboctahedron]", "Zn": "4 Ni at 2.57 Å, 4 Pd at 2.57 Å and 4 Zn at 2.78 Å [cuboctahedron]"}, "shortest_distances_of_other_pairs_Å": {"Ni–Ni": 3.33, "Pd–Pd": 3.33}, "lowest_mixture_of_other_formulas": [{"formula": "NiZn", "space_group": "P4/mmm", "share_of_atoms": 0.5, "formation_energy_eV_per_atom": -0.254, "structure_is_from": "the Materials Project"}, {"formula": "PdZn", "space_group": "P4/mmm", "share_of_atoms": 0.5, "formation_energy_eV_per_atom": -0.596, "structure_is_from": "the Materials Project"}], "energy_above_that_mixture_meV_per_atom": 37}, "structure": {"cell": {"a": 3.927, "c": 3.329}, "sites": [["Ni", "1a", 0, 0, 0], ["Pd", "1c", 0.5, 0.5, 0], ["Zn", "2e", 0, 0.5, 0.5]], "relaxed_in": "r²SCAN", "before_relaxation": {"source": "a calculated one from the Alexandria database", "space_group": "P4/mmm", "cell": {"a": 3.989, "c": 3.364}, "sites": [["Ni", "1a", 0, 0, 0], ["Pd", "1c", 0.5, 0.5, 0], ["Zn", "2e", 0, 0.5, 0.5]]}}, "notes_on_the_results": {"notes": ["Another structure of this formula, one built by analogy in space group Fm-3m, lies 18 meV per atom above the crystal.", "No lower state came from starting with parallel or opposed spins."]}, "run_times": {"relaxation_and_ground_state": ["The learned potential PET-OMat, first guess at the structure, which DFT may not use (4 atoms): 8 s on 4 vCPUs (AMD EPYC).", "r²SCAN single point, 10 runs: from 6 s (4 atoms, 600 k-points, light settings) to 22 s (8 atoms, 300 k-points, spin-polarised, light settings) on 4 vCPUs (Intel Xeon), summing to 2.0 min.", "r²SCAN relaxation (4 atoms, 686 k-points, 5 steps): 12 s on 4 vCPUs (Intel Xeon).", "r²SCAN relaxation (4 atoms, 4,056 k-points, 6 steps): 8 s on 16 vCPUs (AMD EPYC).", "r²SCAN single point with band energies (4 atoms, 784 k-points, bands at 356 k-points): 11 s on 4 vCPUs (Intel Xeon).", "Together these used 12 vCPU-minutes."]}}